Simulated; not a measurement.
{"formula": "Ba2SrIr", "space_group": "Cmcm", "property": "Mössbauer parameters", "of": {"nucleus": "193Ir"}, "method": {"name": "r²SCAN+rVV10", "program": "dft", "known_error": "These runs use the DFT code's usual PAW data, as the ground state did."}, "notes": ["The hyperfine field rests on the calculated magnetic order, leaves out its orbital and dipolar parts, which can be as large, and isn't given as a value. It has hardly been tested at this nucleus, and may be several times off.", "Spin–orbit coupling is left out, which can move the gradients at and beside Ir. In our tests it moved some heavy elements' by next to nothing, and Bi's in Bi₂Se₃ by over half.", "The gradients are those of the magnetic state, whose order, uneven filling of the orbitals or slight distortion can give a site a gradient or an asymmetry that the structure's symmetry forbids.", "Where the asymmetry is near 1, the signs and Vzz's axis say little."], "caution": "The crystal's structure or ground state is in some doubt; see the notes after the results.", "structure": {"cell": {"a": 4.306, "b": 14.417, "c": 10.101}, "sites": [["Ba", "8f", 0, 0.1525, 0.0735], ["Sr", "4c", 0, 0.4069, 0.25], ["Ir", "4c", 0, 0.7604, 0.25]], "relaxed_in": "r²SCAN+rVV10", "starting_structure": "a calculated one from the Alexandria database"}, "values": {"sites": {"Ir": {"isomer_shift_mm_per_s": 2.36, "quadrupole_splitting_mm_per_s": -0.4, "Vzz_1e21_V_per_m2": -2.35, "asymmetry": 0.84, "Vzz_axis": "along c", "contact_hyperfine_field_T": null}}}, "ground_state": {"method": "r²SCAN+rVV10", "program": "dft", "energy_above_hull_meV_per_atom": 62, "magnetic_order": "ferromagnetic", "kind_of_order_is_decided_in_this_method": false}, "notes_on_the_results": {"notes": ["The parameters are for atoms at rest. Velocities are for the γ ray of 73 keV. The splitting has the sign of eQVzz, for the ground level's tabulated quadrupole moment Q of +751 mb (Stone, IAEA, INDC(NDS)-0833, 2021).", "At Ir the calculation gives a contact hyperfine field of +0.4 T, counted as positive along the crystal's net spin moment.", "The isomer shift is against Ir metal, from the density at the nucleus by a straight line that is fitted to the measured shifts of 7 sites. So few sites make the known error itself unsure, and five of them are complex ions, which we calculated in salts of our own choice.", "The remaining notes are on the crystal's structure and ground state.", "Another structure of this formula, one from Alexandria in space group Immm, lies 32 meV per atom below the crystal.", "The magnetic order is undecided, since no order with opposed spins was tried. DFT often gives a metal weak moments that the real one lacks, so this one's may not be real."]}, "run_times": {"this_property": ["r²SCAN+rVV10 single point with electric field gradients (8 atoms, 1,280 k-points, spin-polarised): 5.1 min on 16 vCPUs (Intel Xeon).", "r²SCAN+rVV10 single point with electric field gradients on a coarser k-mesh as a check (8 atoms, 600 k-points, spin-polarised): 7.8 min on 4 vCPUs (Intel Xeon).", "Together these used 1.9 vCPU-hours."]}}